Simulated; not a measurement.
{"material": "amorphous Ge₀.₈Si₀.₂O₂ on GaN", "family": "amorphous insulators on GaN and silicon carbide", "design": {"channel": "GaN", "host": "Ge", "guest": "Si", "share": 0.2, "nitrogen": 0}, "what": "one periodic stack of amorphous Ge₀.₈Si₀.₂O₂ and GaN(0001), with two interfaces", "formula": "Ga120Ge32H18N120O89Si8", "method": "Quenched from the melt with the learned potential PET-MAD, and partly relaxed in r²SCAN with the channel's inner planes held. The barriers use this stack's line-up, HSE06 edges for the channel, and dielectric-dependent PBE0 edges for the vibrating glass. The channel is two mirrored halves, whose backs are capped with hydrogen and face each other across a gap.", "check_against_measurements": {"summary": "Barriers for holes were compared with 18 photoemission values from three groups, mostly of simple oxides on GaN. A change of insulator within one group's values was 0.63 eV off, against 1.03 eV for predicting no change, but among the metal oxides alone it was hardly better than predicting no change. Barriers for electrons failed the same check (1.6 eV off, no better than no change), and oxynitrides, the interface's own dipole and the other properties are unchecked.", "properties": {"barrier for holes": {"bar": "missed, with an error in a change of 0.63 eV, where 0.5 was allowed and predicting no change gives 1.03", "least_change_taken_as_resolved": "0.65 eV"}}, "failed": {"barrier for electrons": "an error in a change of 1.63 eV, against a bar of 0.50 and 1.60 for predicting no change"}}, "known_limit": "Against 12 measured cases on GaN and SiC, ten of this method's conduction edges were within about 0.8 eV, as often high as low. MgO's was about 3 eV too low, and that of an oxide of Al and Ti 1.5 eV too high. So a change in the barrier for electrons between insulators was no better than predicting none.", "caveats": ["By our own rule, a cell is partly crystallised if its cations' strongest Bragg peak is over half a perfect crystal's. Glassy ones have 0.15 to 0.4 of it, and some lie between.", "The hybrid's gaps of these glasses can miss those of real films by about 2 eV either way. Silica's is 9.9 eV against a measured 8.9 (Afanas'ev and Stesmans, 2000), and MgO's barriers on GaN are 2.3 eV for holes and 0.1 for electrons, against a measured 1.2 and 2.8 (Supardan and colleagues, 2019)."], "quench_ps": 13.8, "partly_crystallised": false, "strongest_bragg_peak_of_the_cations": 0.185, "barriers_ev": {"electrons": 1.553, "holes": 2.43}, "r2scan_gap_at_one_k_point_ev": 2.309, "largest_force_left_ev_angstrom": 0.104, "structure_from_learned_potential": {"lattice_angstrom": [[9.567, 5.524, 0.0], [-9.567, 5.524, 0.0], [0.0, 0.0, 49.828]], "sites_fractional": [["Ga", 0.995, 0.4943, 0.5649], ["Ga", 0.1556, 0.8229, 0.5614], ["Ga", 0.9807, 0.9843, 0.5614], ["Ga", 0.1615, 0.3234, 0.5647], ["Ga", 0.3306, 0.6648, 0.5625], ["Ga", 0.3239, 0.1563, 0.5624], ["Ga", 0.4963, 0.4938, 0.5572], ["Ga", 0.6692, 0.8308, 0.5643], ["Ga", 0.4957, 0.9973, 0.5627], ["Ga", 0.6666, 0.3366, 0.5646], ["Ga", 0.8451, 0.6829, 0.5652], ["Ga", 0.8382, 0.1668, 0.5628], ["N", 0.1621, 0.6589, 0.5503], ["N", 0.3262, 0.9926, 0.5499], ["N", 0.1556, 0.1546, 0.5512], ["N", 0.3289, 0.4947, 0.5507], ["N", 0.4997, 0.8317, 0.5506], ["N", 0.4916, 0.3241, 0.55], ["N", 0.6637, 0.6605, 0.5508], ["N", 0.8243, 0.9981, 0.5487], ["N", 0.6668, 0.168, 0.552], ["N", 0.832, 0.5059, 0.5519], ["N", 0.0005, 0.8348, 0.5469], ["N", 0.0041, 0.334, 0.5497], ["Ga", 0.1653, 0.6648, 0.5112], ["Ga", 0.332, 0.9985, 0.5108], ["Ga", 0.1646, 0.165, 0.5114], ["Ga", 0.3311, 0.4992, 0.5107], ["Ga", 0.5006, 0.8333, 0.5114], ["Ga", 0.4995, 0.331, 0.5104], ["Ga", 0.6685, 0.6678, 0.511], ["Ga", 0.8321, 0.0001, 0.5104], ["Ga", 0.6674, 0.1671, 0.5118], ["Ga", 0.834, 0.5019, 0.5122], ["Ga", 0.9998, 0.8334, 0.5094], ["Ga", 0.001, 0.3341, 0.5112], ["N", 0.0, 0.5, 0.4981], ["N", 0.1667, 0.8333, 0.4981], ["N", 0.0, 0.0, 0.4981], ["N", 0.1667, 0.3333, 0.4981], ["N", 0.3333, 0.6667, 0.4981], ["N", 0.3333, 0.1667, 0.4981], ["N", 0.5, 0.5, 0.4981], ["N", 0.6667, 0.8333, 0.4981], ["N", 0.5, 0.0, 0.4981], ["N", 0.6667, 0.3333, 0.4981], ["N", 0.8333, 0.6667, 0.4981], ["N", 0.8333, 0.1667, 0.4981], ["Ga", 0.0, 0.5, 0.4588], ["Ga", 0.1667, 0.8333, 0.4588], ["Ga", 0.0, 0.0, 0.4588], ["Ga", 0.1667, 0.3333, 0.4588], ["Ga", 0.3333, 0.6667, 0.4588], ["Ga", 0.3333, 0.1667, 0.4588], ["Ga", 0.5, 0.5, 0.4588], ["Ga", 0.6667, 0.8333, 0.4588], ["Ga", 0.5, 0.0, 0.4588], ["Ga", 0.6667, 0.3333, 0.4588], ["Ga", 0.8333, 0.6667, 0.4588], ["Ga", 0.8333, 0.1667, 0.4588], ["N", 0.1667, 0.6667, 0.446], ["N", 0.3333, 1.0, 0.446], ["N", 0.1667, 0.1667, 0.446], ["N", 0.3333, 0.5, 0.446], ["N", 0.5, 0.8333, 0.446], ["N", 0.5, 0.3333, 0.446], ["N", 0.6667, 0.6667, 0.446], ["N", 0.8333, 1.0, 0.446], ["N", 0.6667, 0.1667, 0.446], ["N", 0.8333, 0.5, 0.446], ["N", 0.0, 0.8333, 0.446], ["N", 1.0, 0.3333, 0.446], ["Ga", 0.1667, 0.6667, 0.4067], ["Ga", 0.3333, 1.0, 0.4067], ["Ga", 0.1667, 0.1667, 0.4067], ["Ga", 0.3333, 0.5, 0.4067], ["Ga", 0.5, 0.8333, 0.4067], ["Ga", 0.5, 0.3333, 0.4067], ["Ga", 0.6667, 0.6667, 0.4067], ["Ga", 0.8333, 1.0, 0.4067], ["Ga", 0.6667, 0.1667, 0.4067], ["Ga", 0.8333, 0.5, 0.4067], ["Ga", 0.0, 0.8333, 0.4067], ["Ga", 1.0, 0.3333, 0.4067], ["N", 0.0, 0.5, 0.3939], ["N", 0.1667, 0.8333, 0.3939], ["N", 0.0, 0.0, 0.3939], ["N", 0.1667, 0.3333, 0.3939], ["N", 0.3333, 0.6667, 0.3939], ["N", 0.3333, 0.1667, 0.3939], ["N", 0.5, 0.5, 0.3939], ["N", 0.6667, 0.8333, 0.3939], ["N", 0.5, 0.0, 0.3939], ["N", 0.6667, 0.3333, 0.3939], ["N", 0.8333, 0.6667, 0.3939], ["N", 0.8333, 0.1667, 0.3939], ["Ga", 0.0, 0.5, 0.3546], ["Ga", 0.1667, 0.8333, 0.3546], ["Ga", 0.0, 0.0, 0.3546], ["Ga", 0.1667, 0.3333, 0.3546], ["Ga", 0.3333, 0.6667, 0.3546], ["Ga", 0.3333, 0.1667, 0.3546], ["Ga", 0.5, 0.5, 0.3546], ["Ga", 0.6667, 0.8333, 0.3546], ["Ga", 0.5, 0.0, 0.3546], ["Ga", 0.6667, 0.3333, 0.3546], ["Ga", 0.8333, 0.6667, 0.3546], ["Ga", 0.8333, 0.1667, 0.3546], ["N", 0.1667, 0.6667, 0.3417], ["N", 0.3333, 1.0, 0.3417], ["N", 0.1667, 0.1667, 0.3417], ["N", 0.3333, 0.5, 0.3417], ["N", 0.5, 0.8333, 0.3417], ["N", 0.5, 0.3333, 0.3417], ["N", 0.6667, 0.6667, 0.3417], ["N", 0.8333, 1.0, 0.3417], ["N", 0.6667, 0.1667, 0.3417], ["N", 0.8333, 0.5, 0.3417], ["N", 0.0, 0.8333, 0.3417], ["N", 1.0, 0.3333, 0.3417], ["H", 0.3333, 1.0, 0.3213], ["H", 0.1667, 0.1667, 0.3213], ["H", 0.3333, 0.5, 0.3213], ["H", 0.5, 0.8333, 0.3213], ["H", 0.6667, 0.6667, 0.3213], ["H", 0.6667, 0.1667, 0.3213], ["H", 0.8333, 0.5, 0.3213], ["H", 0.0, 0.8333, 0.3213], ["H", 1.0, 0.3333, 0.3213], ["Ga", 0.0098, 0.506, 0.0012], ["Ga", 0.1741, 0.8402, 0.0008], ["Ga", 0.0051, 0.0027, 0.001], ["Ga", 0.173, 0.335, 0.0003], ["Ga", 0.3378, 0.6696, 0.9997], ["Ga", 0.3376, 0.1701, 0.001], ["Ga", 0.5062, 0.5029, 0.9994], ["Ga", 0.6703, 0.8351, 0.0003], ["Ga", 0.5018, 0.0022, 0.9993], ["Ga", 0.6744, 0.3345, 0.9984], ["Ga", 0.8397, 0.6705, 0.0007], ["Ga", 0.8383, 0.1687, 0.0016], ["N", 0.1717, 0.6709, 0.0132], ["N", 0.3388, 0.004, 0.0144], ["N", 0.1707, 0.1693, 0.014], ["N", 0.3389, 0.5023, 0.0124], ["N", 0.5036, 0.8359, 0.0124], ["N", 0.5096, 0.3378, 0.012], ["N", 0.673, 0.669, 0.0136], ["N", 0.8356, 0.002, 0.0133], ["N", 0.6712, 0.1682, 0.0125], ["N", 0.8403, 0.5036, 0.0122], ["N", 0.0038, 0.8354, 0.013], ["N", 0.0052, 0.3375, 0.0133], ["Ga", 0.1677, 0.6675, 0.0522], ["Ga", 0.3343, 0.0007, 0.0525], ["Ga", 0.1674, 0.1671, 0.0524], ["Ga", 0.3344, 0.5003, 0.0516], ["Ga", 0.5005, 0.8341, 0.0516], ["Ga", 0.5016, 0.3342, 0.0514], ["Ga", 0.6673, 0.6668, 0.0521], ["Ga", 0.8333, 0.9999, 0.0522], ["Ga", 0.6665, 0.1666, 0.0517], ["Ga", 0.8338, 0.5002, 0.0518], ["Ga", 0.0005, 0.8336, 0.0521], ["Ga", 0.001, 0.3339, 0.0523], ["N", 0.0, 0.5, 0.065], ["N", 0.1667, 0.8333, 0.065], ["N", 0.0, 0.0, 0.065], ["N", 0.1667, 0.3333, 0.065], ["N", 0.3333, 0.6667, 0.065], ["N", 0.3333, 0.1667, 0.065], ["N", 0.5, 0.5, 0.065], ["N", 0.6667, 0.8333, 0.065], ["N", 0.5, 0.0, 0.065], ["N", 0.6667, 0.3333, 0.065], ["N", 0.8333, 0.6667, 0.065], ["N", 0.8333, 0.1667, 0.065], ["Ga", 0.0, 0.5, 0.1042], ["Ga", 0.1667, 0.8333, 0.1042], ["Ga", 0.0, 0.0, 0.1042], ["Ga", 0.1667, 0.3333, 0.1042], ["Ga", 0.3333, 0.6667, 0.1042], ["Ga", 0.3333, 0.1667, 0.1042], ["Ga", 0.5, 0.5, 0.1042], ["Ga", 0.6667, 0.8333, 0.1042], ["Ga", 0.5, 0.0, 0.1042], ["Ga", 0.6667, 0.3333, 0.1042], ["Ga", 0.8333, 0.6667, 0.1042], ["Ga", 0.8333, 0.1667, 0.1042], ["N", 0.1667, 0.6667, 0.1171], ["N", 0.3333, 1.0, 0.1171], ["N", 0.1667, 0.1667, 0.1171], ["N", 0.3333, 0.5, 0.1171], ["N", 0.5, 0.8333, 0.1171], ["N", 0.5, 0.3333, 0.1171], ["N", 0.6667, 0.6667, 0.1171], ["N", 0.8333, 1.0, 0.1171], ["N", 0.6667, 0.1667, 0.1171], ["N", 0.8333, 0.5, 0.1171], ["N", 0.0, 0.8333, 0.1171], ["N", 1.0, 0.3333, 0.1171], ["Ga", 0.1667, 0.6667, 0.1564], ["Ga", 0.3333, 1.0, 0.1564], ["Ga", 0.1667, 0.1667, 0.1564], ["Ga", 0.3333, 0.5, 0.1564], ["Ga", 0.5, 0.8333, 0.1564], ["Ga", 0.5, 0.3333, 0.1564], ["Ga", 0.6667, 0.6667, 0.1564], ["Ga", 0.8333, 1.0, 0.1564], ["Ga", 0.6667, 0.1667, 0.1564], ["Ga", 0.8333, 0.5, 0.1564], ["Ga", 0.0, 0.8333, 0.1564], ["Ga", 1.0, 0.3333, 0.1564], ["N", 0.0, 0.5, 0.1692], ["N", 0.1667, 0.8333, 0.1692], ["N", 0.0, 0.0, 0.1692], ["N", 0.1667, 0.3333, 0.1692], ["N", 0.3333, 0.6667, 0.1692], ["N", 0.3333, 0.1667, 0.1692], ["N", 0.5, 0.5, 0.1692], ["N", 0.6667, 0.8333, 0.1692], ["N", 0.5, 0.0, 0.1692], ["N", 0.6667, 0.3333, 0.1692], ["N", 0.8333, 0.6667, 0.1692], ["N", 0.8333, 0.1667, 0.1692], ["Ga", 0.0, 0.5, 0.2085], ["Ga", 0.1667, 0.8333, 0.2085], ["Ga", 0.0, 0.0, 0.2085], ["Ga", 0.1667, 0.3333, 0.2085], ["Ga", 0.3333, 0.6667, 0.2085], ["Ga", 0.3333, 0.1667, 0.2085], ["Ga", 0.5, 0.5, 0.2085], ["Ga", 0.6667, 0.8333, 0.2085], ["Ga", 0.5, 0.0, 0.2085], ["Ga", 0.6667, 0.3333, 0.2085], ["Ga", 0.8333, 0.6667, 0.2085], ["Ga", 0.8333, 0.1667, 0.2085], ["N", 0.1667, 0.6667, 0.2213], ["N", 0.3333, 1.0, 0.2213], ["N", 0.1667, 0.1667, 0.2213], ["N", 0.3333, 0.5, 0.2213], ["N", 0.5, 0.8333, 0.2213], ["N", 0.5, 0.3333, 0.2213], ["N", 0.6667, 0.6667, 0.2213], ["N", 0.8333, 1.0, 0.2213], ["N", 0.6667, 0.1667, 0.2213], ["N", 0.8333, 0.5, 0.2213], ["N", 0.0, 0.8333, 0.2213], ["N", 1.0, 0.3333, 0.2213], ["H", 0.3333, 1.0, 0.2418], ["H", 0.1667, 0.1667, 0.2418], ["H", 0.3333, 0.5, 0.2418], ["H", 0.5, 0.8333, 0.2418], ["H", 0.6667, 0.6667, 0.2418], ["H", 0.6667, 0.1667, 0.2418], ["H", 0.8333, 0.5, 0.2418], ["H", 0.0, 0.8333, 0.2418], ["H", 1.0, 0.3333, 0.2418], ["O", 0.6525, 0.9469, 0.693], ["O", 0.9918, 0.3275, 0.643], ["Ge", 0.7894, 0.8199, 0.6233], ["O", 0.0037, 0.1438, 0.9167], ["Ge", 0.1349, 0.1198, 0.6817], ["Ge", 0.8973, 0.518, 0.8839], ["O", 0.0715, 0.3287, 0.8732], ["O", 0.0133, 0.9401, 0.8312], ["O", 0.3121, 0.1083, 0.8386], ["O", 0.9468, 0.4307, 0.5991], ["Ge", 0.1659, 0.937, 0.8415], ["Ge", 0.72, 0.3132, 0.8397], ["O", 0.7934, 0.6718, 0.6817], ["Ge", 0.5611, 0.8879, 0.7763], ["Si", 0.9011, 0.2888, 0.6159], ["O", 0.7175, 0.6839, 0.9216], ["Ge", 0.3179, 0.1827, 0.8069], ["O", 0.1943, 0.7258, 0.9178], ["O", 0.4918, 0.4729, 0.6871], ["Ge", 0.8672, 0.3441, 0.9489], ["O", 0.3115, 0.1265, 0.601], ["O", 0.7316, 0.8704, 0.652], ["Ge", 0.0607, 0.8039, 0.626], ["O", 0.6521, 0.8186, 0.7931], ["O", 0.5393, 0.5301, 0.9632], ["Si", 0.5533, 0.4105, 0.769], ["O", 0.3278, 0.6139, 0.866], ["O", 0.116, 0.4827, 0.6866], ["O", 0.7265, 0.3458, 0.9624], ["Ge", 0.9104, 0.7941, 0.7045], ["Ge", 0.6371, 0.292, 0.6298], ["O", 0.8695, 0.5498, 0.9178], ["O", 0.1846, 0.8269, 0.8186], ["Si", 0.6648, 0.6745, 0.9527], ["O", 0.0484, 0.9456, 0.6906], ["O", 0.7817, 0.08, 0.8829], ["O", 0.4674, 0.6036, 0.819], ["Ge", 0.1659, 0.861, 0.9074], ["O", 0.1594, 0.3197, 0.9637], ["O", 0.9331, 0.0518, 0.7811], ["O", 0.9188, 0.3118, 0.7708], ["Ge", 0.936, 0.2193, 0.8952], ["O", 0.4145, 0.6936, 0.6902], ["Ge", 0.2757, 0.2464, 0.6223], ["O", 0.3298, 0.068, 0.784], ["O", 0.3084, 0.0151, 0.9181], ["O", 0.04, 0.2075, 0.6837], ["O", 0.9747, 0.5736, 0.766], ["O", 0.4796, 0.873, 0.6448], ["O", 0.2094, 0.315, 0.5997], ["O", 0.6096, 0.3842, 0.8439], ["O", 0.6716, 0.8123, 0.964], ["O", 0.245, 0.3968, 0.655], ["O", 0.9871, 0.6551, 0.6466], ["Si", 0.6091, 0.6603, 0.8005], ["Ge", 0.7137, 0.9226, 0.7232], ["Ge", 0.1737, 0.5069, 0.8829], ["O", 0.6255, 0.3566, 0.5988], ["O", 0.4453, 0.3819, 0.6312], ["O", 0.3355, 0.1629, 0.9649], ["Si", 0.0761, 0.6854, 0.7436], ["O", 0.9042, 0.1698, 0.5969], ["Ge", 0.0236, 0.1662, 0.951], ["O", 0.5826, 0.6089, 0.8685], ["O", 0.7392, 0.2152, 0.6253], ["O", 0.4488, 0.9786, 0.5985], ["O", 0.293, 0.4628, 0.7252], ["O", 0.4565, 0.3372, 0.7954], ["Ge", 0.3814, 0.3772, 0.7144], ["O", 0.1719, 0.2072, 0.808], ["O", 0.3254, 0.6658, 0.9633], ["Ge", 0.2706, 0.8899, 0.7879], ["O", 0.2754, 0.2043, 0.704], ["O", 0.4766, 0.1489, 0.6402], ["O", 0.492, 0.6529, 0.6437], ["O", 0.0018, 0.8263, 0.9193], ["Ge", 0.809, 0.5927, 0.6528], ["O", 0.1904, 0.8586, 0.9646], ["Si", 0.3735, 0.0325, 0.6191], ["O", 0.8417, 0.4135, 0.8148], ["Si", 0.8643, 0.6871, 0.9284], ["O", 0.6429, 0.1314, 0.8379], ["O", 0.897, 0.3299, 0.9153], ["O", 0.877, 0.0969, 0.8318], ["Si", 0.0925, 0.3544, 0.6677], ["O", 0.8007, 0.8265, 0.7247], ["O", 0.8292, 0.092, 0.7342], ["Ge", 0.8429, 0.1323, 0.7682], ["O", 0.322, 0.663, 0.5994], ["O", 0.9717, 0.8951, 0.6327], ["O", 0.2387, 0.9047, 0.6329], ["O", 0.0246, 0.5032, 0.961], ["O", 0.7292, 0.6584, 0.8193], ["O", 0.1648, 0.8301, 0.7599], ["Ge", 0.2611, 0.5838, 0.7078], ["O", 0.6845, 0.3824, 0.768], ["Ge", 0.6899, 0.5666, 0.8497], ["Ge", 0.4661, 0.7649, 0.6183], ["O", 0.8738, 0.1952, 0.9631], ["O", 0.4895, 0.0172, 0.9631], ["O", 0.5961, 0.5731, 0.7737], ["O", 0.1987, 0.4919, 0.9173], ["O", 0.8484, 0.8415, 0.5871], ["O", 0.1908, 0.6514, 0.7304], ["O", 0.4758, 0.3613, 0.7404], ["O", 0.709, 0.4127, 0.6561], ["O", 0.7351, 0.6379, 0.6255], ["Ge", 0.5626, 0.8187, 0.6689], ["O", 0.6728, 0.0672, 0.7811], ["O", 0.8036, 0.3483, 0.871], ["O", 0.9828, 0.7072, 0.7212], ["O", 0.8469, 0.6243, 0.8667], ["O", 0.5856, 0.8605, 0.8499], ["O", 0.5607, 0.8404, 0.743], ["Ge", 0.9988, 0.071, 0.8138], ["O", 0.0467, 0.7473, 0.5926], ["O", 0.3949, 0.8354, 0.7879], ["O", 0.8237, 0.6757, 0.9619], ["O", 0.6267, 0.8167, 0.6015], ["O", 0.069, 0.5789, 0.8747], ["O", 0.1955, 0.1304, 0.6485], ["Ge", 0.427, 0.4839, 0.6561], ["Ge", 0.1925, 0.607, 0.941], ["Ge", 0.3376, 0.0162, 0.9529], ["O", 0.1545, 0.8681, 0.8728], ["Ge", 0.4899, 0.676, 0.8514], ["O", 0.993, 0.012, 0.9648], ["Ge", 0.8483, 0.4174, 0.7796], ["Ge", 0.7207, 0.0346, 0.8499]]}, "structure_after_r2scan": {"lattice_angstrom": [[9.567, 5.524, 0.0], [-9.567, 5.524, 0.0], [0.0, 0.0, 49.828]], "sites_fractional": [["Ga", 0.9945, 0.4935, 0.565], ["Ga", 0.1549, 0.8223, 0.5617], ["Ga", 0.9816, 0.9844, 0.5617], ["Ga", 0.1622, 0.323, 0.5647], ["Ga", 0.3308, 0.6645, 0.5626], ["Ga", 0.3245, 0.1557, 0.5627], ["Ga", 0.4969, 0.4934, 0.558], ["Ga", 0.6697, 0.8304, 0.5645], ["Ga", 0.4957, 0.9969, 0.5629], ["Ga", 0.6664, 0.3357, 0.5647], ["Ga", 0.8448, 0.6824, 0.5653], ["Ga", 0.8387, 0.1662, 0.563], ["N", 0.162, 0.6588, 0.5504], ["N", 0.3258, 0.9918, 0.5501], ["N", 0.1567, 0.1543, 0.5512], ["N", 0.3297, 0.4945, 0.5508], ["N", 0.5, 0.8317, 0.5506], ["N", 0.4916, 0.3238, 0.5501], ["N", 0.6638, 0.6603, 0.5508], ["N", 0.8252, 0.9978, 0.5488], ["N", 0.6672, 0.1674, 0.5521], ["N", 0.8318, 0.5053, 0.552], ["N", 0.0001, 0.8343, 0.5469], ["N", 0.0044, 0.3335, 0.5497], ["Ga", 0.1653, 0.6648, 0.5113], ["Ga", 0.3319, 0.9984, 0.5109], ["Ga", 0.1646, 0.1649, 0.5115], ["Ga", 0.3311, 0.4992, 0.5109], ["Ga", 0.5006, 0.8334, 0.5115], ["Ga", 0.4994, 0.3309, 0.5106], ["Ga", 0.6685, 0.6678, 0.5111], ["Ga", 0.8321, 0.0, 0.5105], ["Ga", 0.6674, 0.167, 0.5119], ["Ga", 0.834, 0.502, 0.5123], ["Ga", 0.9999, 0.8334, 0.5095], ["Ga", 0.0011, 0.334, 0.5113], ["N", 0.0, 0.5, 0.4981], ["N", 0.1667, 0.8333, 0.4981], ["N", 0.0, 0.0, 0.4981], ["N", 0.1667, 0.3333, 0.4981], ["N", 0.3333, 0.6667, 0.4981], ["N", 0.3333, 0.1667, 0.4981], ["N", 0.5, 0.5, 0.4981], ["N", 0.6667, 0.8333, 0.4981], ["N", 0.5, 0.0, 0.4981], ["N", 0.6667, 0.3333, 0.4981], ["N", 0.8333, 0.6667, 0.4981], ["N", 0.8333, 0.1667, 0.4981], ["Ga", 0.0, 0.5, 0.4588], ["Ga", 0.1667, 0.8333, 0.4588], ["Ga", 0.0, 0.0, 0.4588], ["Ga", 0.1667, 0.3333, 0.4588], ["Ga", 0.3333, 0.6667, 0.4588], ["Ga", 0.3333, 0.1667, 0.4588], ["Ga", 0.5, 0.5, 0.4588], ["Ga", 0.6667, 0.8333, 0.4588], ["Ga", 0.5, 0.0, 0.4588], ["Ga", 0.6667, 0.3333, 0.4588], ["Ga", 0.8333, 0.6667, 0.4588], ["Ga", 0.8333, 0.1667, 0.4588], ["N", 0.1667, 0.6667, 0.446], ["N", 0.3333, 1.0, 0.446], ["N", 0.1667, 0.1667, 0.446], ["N", 0.3333, 0.5, 0.446], ["N", 0.5, 0.8333, 0.446], ["N", 0.5, 0.3333, 0.446], ["N", 0.6667, 0.6667, 0.446], ["N", 0.8333, 1.0, 0.446], ["N", 0.6667, 0.1667, 0.446], ["N", 0.8333, 0.5, 0.446], ["N", 0.0, 0.8333, 0.446], ["N", 1.0, 0.3333, 0.446], ["Ga", 0.1667, 0.6667, 0.4067], ["Ga", 0.3333, 1.0, 0.4067], ["Ga", 0.1667, 0.1667, 0.4067], ["Ga", 0.3333, 0.5, 0.4067], ["Ga", 0.5, 0.8333, 0.4067], ["Ga", 0.5, 0.3333, 0.4067], ["Ga", 0.6667, 0.6667, 0.4067], ["Ga", 0.8333, 1.0, 0.4067], ["Ga", 0.6667, 0.1667, 0.4067], ["Ga", 0.8333, 0.5, 0.4067], ["Ga", 0.0, 0.8333, 0.4067], ["Ga", 1.0, 0.3333, 0.4067], ["N", 0.0, 0.5, 0.3939], ["N", 0.1667, 0.8333, 0.3939], ["N", 0.0, 0.0, 0.3939], ["N", 0.1667, 0.3333, 0.3939], ["N", 0.3333, 0.6667, 0.3939], ["N", 0.3333, 0.1667, 0.3939], ["N", 0.5, 0.5, 0.3939], ["N", 0.6667, 0.8333, 0.3939], ["N", 0.5, 0.0, 0.3939], ["N", 0.6667, 0.3333, 0.3939], ["N", 0.8333, 0.6667, 0.3939], ["N", 0.8333, 0.1667, 0.3939], ["Ga", 0.0, 0.5, 0.3546], ["Ga", 0.1667, 0.8333, 0.3546], ["Ga", 0.0, 0.0, 0.3546], ["Ga", 0.1667, 0.3333, 0.3546], ["Ga", 0.3333, 0.6667, 0.3546], ["Ga", 0.3333, 0.1667, 0.3546], ["Ga", 0.5, 0.5, 0.3546], ["Ga", 0.6667, 0.8333, 0.3546], ["Ga", 0.5, 0.0, 0.3546], ["Ga", 0.6667, 0.3333, 0.3546], ["Ga", 0.8333, 0.6667, 0.3546], ["Ga", 0.8333, 0.1667, 0.3546], ["N", 0.1667, 0.6667, 0.3417], ["N", 0.3333, 1.0, 0.3417], ["N", 0.1667, 0.1667, 0.3417], ["N", 0.3333, 0.5, 0.3417], ["N", 0.5, 0.8333, 0.3417], ["N", 0.5, 0.3333, 0.3417], ["N", 0.6667, 0.6667, 0.3417], ["N", 0.8333, 1.0, 0.3417], ["N", 0.6667, 0.1667, 0.3417], ["N", 0.8333, 0.5, 0.3417], ["N", 0.0, 0.8333, 0.3417], ["N", 1.0, 0.3333, 0.3417], ["H", 0.3333, 1.0, 0.3213], ["H", 0.1667, 0.1667, 0.3213], ["H", 0.3333, 0.5, 0.3213], ["H", 0.5, 0.8333, 0.3213], ["H", 0.6667, 0.6667, 0.3213], ["H", 0.6667, 0.1667, 0.3213], ["H", 0.8333, 0.5, 0.3213], ["H", 0.0, 0.8333, 0.3213], ["H", 1.0, 0.3333, 0.3213], ["Ga", 0.0087, 0.5068, 0.0011], ["Ga", 0.1733, 0.841, 0.0008], ["Ga", 0.005, 0.0043, 0.0007], ["Ga", 0.1723, 0.3362, 0.0003], ["Ga", 0.3363, 0.6703, 0.9994], ["Ga", 0.3368, 0.171, 0.001], ["Ga", 0.505, 0.5039, 0.9994], ["Ga", 0.669, 0.8362, 0.0003], ["Ga", 0.5013, 0.0032, 0.9992], ["Ga", 0.6736, 0.3351, 0.9986], ["Ga", 0.8384, 0.6715, 0.0005], ["Ga", 0.838, 0.1696, 0.0015], ["N", 0.1709, 0.6717, 0.0131], ["N", 0.3384, 0.005, 0.0144], ["N", 0.1703, 0.1705, 0.014], ["N", 0.3381, 0.5037, 0.0123], ["N", 0.5021, 0.8364, 0.0123], ["N", 0.5087, 0.3388, 0.012], ["N", 0.6722, 0.6701, 0.0134], ["N", 0.8353, 0.0028, 0.0131], ["N", 0.6709, 0.1687, 0.0125], ["N", 0.8396, 0.505, 0.0121], ["N", 0.0029, 0.8366, 0.0127], ["N", 0.0045, 0.3386, 0.0132], ["Ga", 0.1676, 0.6676, 0.0522], ["Ga", 0.3343, 0.0007, 0.0525], ["Ga", 0.1674, 0.1672, 0.0524], ["Ga", 0.3342, 0.5004, 0.0517], ["Ga", 0.5003, 0.8341, 0.0516], ["Ga", 0.5016, 0.3342, 0.0515], ["Ga", 0.6673, 0.6669, 0.0521], ["Ga", 0.8332, 1.0, 0.0522], ["Ga", 0.6665, 0.1666, 0.0518], ["Ga", 0.8338, 0.5004, 0.0518], ["Ga", 0.0004, 0.8336, 0.052], ["Ga", 0.001, 0.334, 0.0523], ["N", 0.0, 0.5, 0.065], ["N", 0.1667, 0.8333, 0.065], ["N", 0.0, 0.0, 0.065], ["N", 0.1667, 0.3333, 0.065], ["N", 0.3333, 0.6667, 0.065], ["N", 0.3333, 0.1667, 0.065], ["N", 0.5, 0.5, 0.065], ["N", 0.6667, 0.8333, 0.065], ["N", 0.5, 0.0, 0.065], ["N", 0.6667, 0.3333, 0.065], ["N", 0.8333, 0.6667, 0.065], ["N", 0.8333, 0.1667, 0.065], ["Ga", 0.0, 0.5, 0.1042], ["Ga", 0.1667, 0.8333, 0.1042], ["Ga", 0.0, 0.0, 0.1042], ["Ga", 0.1667, 0.3333, 0.1042], ["Ga", 0.3333, 0.6667, 0.1042], ["Ga", 0.3333, 0.1667, 0.1042], ["Ga", 0.5, 0.5, 0.1042], ["Ga", 0.6667, 0.8333, 0.1042], ["Ga", 0.5, 0.0, 0.1042], ["Ga", 0.6667, 0.3333, 0.1042], ["Ga", 0.8333, 0.6667, 0.1042], ["Ga", 0.8333, 0.1667, 0.1042], ["N", 0.1667, 0.6667, 0.1171], ["N", 0.3333, 1.0, 0.1171], ["N", 0.1667, 0.1667, 0.1171], ["N", 0.3333, 0.5, 0.1171], ["N", 0.5, 0.8333, 0.1171], ["N", 0.5, 0.3333, 0.1171], ["N", 0.6667, 0.6667, 0.1171], ["N", 0.8333, 1.0, 0.1171], ["N", 0.6667, 0.1667, 0.1171], ["N", 0.8333, 0.5, 0.1171], ["N", 0.0, 0.8333, 0.1171], ["N", 1.0, 0.3333, 0.1171], ["Ga", 0.1667, 0.6667, 0.1564], ["Ga", 0.3333, 1.0, 0.1564], ["Ga", 0.1667, 0.1667, 0.1564], ["Ga", 0.3333, 0.5, 0.1564], ["Ga", 0.5, 0.8333, 0.1564], ["Ga", 0.5, 0.3333, 0.1564], ["Ga", 0.6667, 0.6667, 0.1564], ["Ga", 0.8333, 1.0, 0.1564], ["Ga", 0.6667, 0.1667, 0.1564], ["Ga", 0.8333, 0.5, 0.1564], ["Ga", 0.0, 0.8333, 0.1564], ["Ga", 1.0, 0.3333, 0.1564], ["N", 0.0, 0.5, 0.1692], ["N", 0.1667, 0.8333, 0.1692], ["N", 0.0, 0.0, 0.1692], ["N", 0.1667, 0.3333, 0.1692], ["N", 0.3333, 0.6667, 0.1692], ["N", 0.3333, 0.1667, 0.1692], ["N", 0.5, 0.5, 0.1692], ["N", 0.6667, 0.8333, 0.1692], ["N", 0.5, 0.0, 0.1692], ["N", 0.6667, 0.3333, 0.1692], ["N", 0.8333, 0.6667, 0.1692], ["N", 0.8333, 0.1667, 0.1692], ["Ga", 0.0, 0.5, 0.2085], ["Ga", 0.1667, 0.8333, 0.2085], ["Ga", 0.0, 0.0, 0.2085], ["Ga", 0.1667, 0.3333, 0.2085], ["Ga", 0.3333, 0.6667, 0.2085], ["Ga", 0.3333, 0.1667, 0.2085], ["Ga", 0.5, 0.5, 0.2085], ["Ga", 0.6667, 0.8333, 0.2085], ["Ga", 0.5, 0.0, 0.2085], ["Ga", 0.6667, 0.3333, 0.2085], ["Ga", 0.8333, 0.6667, 0.2085], ["Ga", 0.8333, 0.1667, 0.2085], ["N", 0.1667, 0.6667, 0.2213], ["N", 0.3333, 1.0, 0.2213], ["N", 0.1667, 0.1667, 0.2213], ["N", 0.3333, 0.5, 0.2213], ["N", 0.5, 0.8333, 0.2213], ["N", 0.5, 0.3333, 0.2213], ["N", 0.6667, 0.6667, 0.2213], ["N", 0.8333, 1.0, 0.2213], ["N", 0.6667, 0.1667, 0.2213], ["N", 0.8333, 0.5, 0.2213], ["N", 0.0, 0.8333, 0.2213], ["N", 1.0, 0.3333, 0.2213], ["H", 0.3333, 1.0, 0.2418], ["H", 0.1667, 0.1667, 0.2418], ["H", 0.3333, 0.5, 0.2418], ["H", 0.5, 0.8333, 0.2418], ["H", 0.6667, 0.6667, 0.2418], ["H", 0.6667, 0.1667, 0.2418], ["H", 0.8333, 0.5, 0.2418], ["H", 0.0, 0.8333, 0.2418], ["H", 1.0, 0.3333, 0.2418], ["O", 0.6507, 0.9479, 0.6928], ["O", 0.9913, 0.3288, 0.643], ["Ge", 0.7901, 0.8197, 0.6236], ["O", 0.0052, 0.1499, 0.9164], ["Ge", 0.132, 0.1208, 0.6817], ["Ge", 0.8897, 0.5196, 0.8833], ["O", 0.0673, 0.3333, 0.8725], ["O", 0.0109, 0.9458, 0.831], ["O", 0.3098, 0.1131, 0.8388], ["O", 0.9451, 0.4297, 0.5991], ["Ge", 0.163, 0.9421, 0.8414], ["Ge", 0.7143, 0.3146, 0.8393], ["O", 0.7917, 0.671, 0.6817], ["Ge", 0.5596, 0.8938, 0.776], ["Si", 0.9004, 0.2883, 0.616], ["O", 0.7119, 0.6853, 0.9213], ["Ge", 0.3161, 0.1886, 0.8072], ["O", 0.1897, 0.7272, 0.9175], ["O", 0.49, 0.4724, 0.6874], ["Ge", 0.8651, 0.3448, 0.9487], ["O", 0.3113, 0.1251, 0.6014], ["O", 0.7318, 0.8699, 0.6522], ["Ge", 0.0613, 0.8033, 0.6265], ["O", 0.6495, 0.8237, 0.7928], ["O", 0.5355, 0.5312, 0.9631], ["Si", 0.5509, 0.4149, 0.7691], ["O", 0.3215, 0.6193, 0.8651], ["O", 0.115, 0.485, 0.6865], ["O", 0.7241, 0.3445, 0.9625], ["Ge", 0.9077, 0.7949, 0.7044], ["Ge", 0.6366, 0.2902, 0.63], ["O", 0.8629, 0.5508, 0.9174], ["O", 0.1825, 0.8329, 0.8184], ["Si", 0.6602, 0.6757, 0.9524], ["O", 0.0455, 0.9466, 0.6907], ["O", 0.7805, 0.0823, 0.8827], ["O", 0.4615, 0.6087, 0.8181], ["Ge", 0.161, 0.8623, 0.9072], ["O", 0.1597, 0.3236, 0.9637], ["O", 0.9334, 0.0588, 0.7809], ["O", 0.916, 0.3165, 0.7701], ["Ge", 0.9342, 0.2228, 0.8948], ["O", 0.4131, 0.6947, 0.6902], ["Ge", 0.2745, 0.2449, 0.6225], ["O", 0.3268, 0.0739, 0.7841], ["O", 0.3048, 0.0152, 0.9181], ["O", 0.0376, 0.2088, 0.6837], ["O", 0.9737, 0.5781, 0.766], ["O", 0.4789, 0.8726, 0.6449], ["O", 0.2095, 0.3137, 0.5997], ["O", 0.6019, 0.3839, 0.8428], ["O", 0.6677, 0.8135, 0.9639], ["O", 0.2438, 0.3969, 0.6552], ["O", 0.9864, 0.6536, 0.6468], ["Si", 0.6044, 0.6646, 0.8001], ["Ge", 0.7116, 0.9244, 0.723], ["Ge", 0.1676, 0.5117, 0.8821], ["O", 0.6243, 0.3539, 0.5989], ["O", 0.4438, 0.3803, 0.6316], ["O", 0.333, 0.1624, 0.9649], ["Si", 0.0753, 0.6892, 0.7436], ["O", 0.9044, 0.1695, 0.5971], ["Ge", 0.0247, 0.1704, 0.9508], ["O", 0.5712, 0.6067, 0.8678], ["O", 0.7387, 0.2136, 0.6255], ["O", 0.4487, 0.978, 0.5987], ["O", 0.2905, 0.4645, 0.7251], ["O", 0.4548, 0.3429, 0.7956], ["Ge", 0.3781, 0.3776, 0.7145], ["O", 0.1706, 0.2137, 0.8084], ["O", 0.3222, 0.6663, 0.9629], ["Ge", 0.2686, 0.8959, 0.7877], ["O", 0.2721, 0.205, 0.7041], ["O", 0.4768, 0.1473, 0.6406], ["O", 0.4909, 0.6514, 0.6439], ["O", 0.9964, 0.8274, 0.919], ["Ge", 0.8082, 0.5917, 0.6529], ["O", 0.1898, 0.8585, 0.9646], ["Si", 0.3736, 0.0315, 0.6195], ["O", 0.8377, 0.415, 0.8147], ["Si", 0.8585, 0.6883, 0.928], ["O", 0.6392, 0.133, 0.8376], ["O", 0.8937, 0.3319, 0.915], ["O", 0.8745, 0.102, 0.8317], ["Si", 0.0912, 0.3559, 0.6678], ["O", 0.7973, 0.8271, 0.7245], ["O", 0.8281, 0.0941, 0.7337], ["Ge", 0.8422, 0.1372, 0.7676], ["O", 0.3223, 0.6628, 0.5995], ["O", 0.9719, 0.8937, 0.6333], ["O", 0.2394, 0.9034, 0.6333], ["O", 0.0221, 0.5043, 0.9609], ["O", 0.7223, 0.6609, 0.8193], ["O", 0.1634, 0.8345, 0.7597], ["Ge", 0.2594, 0.5862, 0.7078], ["O", 0.6826, 0.3877, 0.7681], ["Ge", 0.6802, 0.5656, 0.8492], ["Ge", 0.4659, 0.7639, 0.6185], ["O", 0.8734, 0.1966, 0.9629], ["O", 0.4881, 0.018, 0.963], ["O", 0.5926, 0.5775, 0.7734], ["O", 0.1948, 0.4956, 0.9164], ["O", 0.8501, 0.8415, 0.5875], ["O", 0.1896, 0.6545, 0.7304], ["O", 0.4728, 0.3633, 0.7406], ["O", 0.7082, 0.4115, 0.6561], ["O", 0.7359, 0.6376, 0.6256], ["Ge", 0.562, 0.8183, 0.6688], ["O", 0.6723, 0.073, 0.7807], ["O", 0.7982, 0.3499, 0.8706], ["O", 0.9813, 0.7097, 0.7212], ["O", 0.8367, 0.6247, 0.8664], ["O", 0.5822, 0.8638, 0.8497], ["O", 0.559, 0.8437, 0.7429], ["Ge", 0.9972, 0.0773, 0.8138], ["O", 0.0467, 0.7481, 0.5929], ["O", 0.394, 0.8428, 0.7878], ["O", 0.8191, 0.6767, 0.9616], ["O", 0.6261, 0.8147, 0.6016], ["O", 0.062, 0.583, 0.8742], ["O", 0.1928, 0.129, 0.6487], ["Ge", 0.4256, 0.4827, 0.6563], ["Ge", 0.1889, 0.6084, 0.9406], ["Ge", 0.3358, 0.0164, 0.9529], ["O", 0.1505, 0.8717, 0.8727], ["Ge", 0.4836, 0.6792, 0.8507], ["O", 0.9949, 0.016, 0.9644], ["Ge", 0.8464, 0.422, 0.7794], ["Ge", 0.7179, 0.0377, 0.8498]]}, "definitions": "The barrier for holes is the channel's valence edge less the insulator's, and that for electrons is the insulator's conduction edge less the channel's. By our own rule, the glass's valence edge passes over one filled level for every 20 anions, which in oxides usually puts it 0.2 to 0.7 eV under the highest, and with nitrogen can put it further. Its conduction edge passes over up to as many empty levels that are spread over fewer than ten atoms.", "run_times": ["r²SCAN and HSE06 on the channel's crystal (4 atoms): 11 s on 16 vCPUs (Intel Xeon).", "melt, quench and vibrations of the glass with PET-MAD, 6 runs (120 atoms): 2,340 to 3,196 s each on 4 vCPUs (AMD EPYC).", "r²SCAN relaxation of the glass in the DFT code, 6 runs (120 atoms): 107 to 389 s each on 16 vCPUs (AMD EPYC, Intel Xeon).", "levels of the glass in the DFT code, once with HSE06 and twice with dielectric-dependent PBE0, 6 runs (120 atoms): 426 to 855 s each on 16 vCPUs (AMD EPYC, Intel Xeon).", "melt and quench of the insulator on the channel with PET-MAD, 10 runs (297 atoms): 1,102 to 2,751 s each on 16 vCPUs (AMD EPYC).", "r²SCAN relaxation of the stack in the DFT code, 10 runs (387 atoms): 268 to 694 s each on 16 vCPUs (AMD EPYC, Intel Xeon)."]}